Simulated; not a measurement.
{"title": "On FeCl₂(10-14), one Fe atom takes 1 NH₃", "sort": "ligand addition", "process": "A model of a step in thermal atomic layer etching. Materials and reagents are varied systematically, so this pair needn't be a known or workable etch.", "surface": "FeCl₂(10-14). The reacting atom is one of the top Fe atoms, chosen for its low coordination. It starts with 5 Cl as neighbours, of which no Cl is terminal.", "notation": "Each energy is that of its equation's right side less the left, so it's negative where energy is released. What isn't in square brackets is a gas.", "series": [{"series": "On chlorides, heavier halides and chlorinated surfaces, a metal atom takes 1 NH₃", "what_changes": "the surface", "here": "FeCl₂(10-14)"}, {"series": "On the (10-14) face of a dichloride of the CdCl₂ type, a metal atom takes 1 NH₃", "what_changes": "the compound", "here": "FeCl₂"}, {"series": "On FeCl₂(10-14), one Fe atom takes 1 of a neutral base", "what_changes": "the ligand", "here": "NH₃"}, {"series": "On FeCl₂(10-14), one Fe atom takes one NH₃ after another", "what_changes": "their number", "here": 1}], "method": {"slab": "The slab was cut from the crystal, at r²SCAN+rVV10's lattice, as a stoichiometric and nonpolar one whose ending the learned potential PET-MAD chose. Both its sides were relaxed in r²SCAN+rVV10 before its lowest atoms were held. Its ions start in high spin, all parallel. The searches for lower electronic states keep that order, and no Hubbard U is used. For this record DFT relaxed all but the 18 held atoms of the slab's 72 (Fe₂₄Cl₄₈), in a periodic cell of 12.71 by 12.71 Å at 68° (1.50 nm²) that is 27.5 Å high.", "dft": "Plane-wave PAW DFT in our DFT code, with a cutoff of 570 eV (around which the plane waves fade out), the Γ point alone, Gaussian smearing of 0.02 eV and a dipole correction. Each gas is one molecule in a box, at the same cutoff. Structures were converged on r²SCAN+rVV10's own forces, to 0.03 eV/Å unless a doubt says otherwise, by our optimiser, in which a learned potential only chooses the next point. Each energy is then a single point with a search for lower electronic states, magnetic ones included. The values in HSE06-D3(BJ), rev-vdW-DF2 and RPBE are such single points on r²SCAN+rVV10's structures, and not those methods' own minima or saddles. RPBE has no dispersion term, so can put a state that dispersion binds, as it does a large adsorbed molecule, far too high.", "search": "Each changed surface was searched with the potential PET-MAD-S 1.6, learned from r²SCAN without spin, with D3(BJ) added, in 144 to 480 relaxations from random starts, short hot dynamics, ligands placed anew and hops of anions. That potential was shown Mg in place of Fe, and Zn for the reacting atom. The lowest forms were then annealed and ranked again by a second learned potential, for further starts. Only forms in which every ligand is whole and bonded to the reacting atom, and no other metal atom has moved by over 1.6 Å, were counted. Those counts include a deeper search, from new starts and with more moves of anions, for the surface without its Fe atom and 2 Cl. The vacancy was also searched without the limit on moves, which gained 0.1 eV at most. Molecules' shapes and spins were searched with the learned potential OrbMol-v2. DFT relaxed the lowest one or few of each, and its own lowest is given. A lower form may exist.", "crystal": "The bulk crystal is FeCl₂ in the space group C2/m, relaxed in r²SCAN+rVV10, with a 7×7×7 mesh of k-points. It starts as a ferromagnet, and its largest moment in μB ends at 3.7 in HSE06-D3(BJ), 3.6 in RPBE, 3.5 in rev-vdW-DF2 and 3.6 in r²SCAN+rVV10."}, "known_errors": ["This sort of step hasn't been checked against measurements on surfaces.", "A search with twice the effort and another seed led DFT to a form of one of the changed surfaces over 0.1 eV lower in 11 of 46 repeated cases (by up to 1.33 eV). Those repeats were made without any deeper search. On halides, slabs with 1.5 to 2.1 times the atoms changed 12 cases' energies by 0.076 eV on average (2.1% of their mean size), and by at most 0.22. VASP, on the same structures and where it found the same total moments, changed 26 cases' energies by 0.035 eV on average (1.3% of their mean size), and by at most 0.18. A finer k-mesh changed 24 cases' energies by 0.007 eV on average (0.2% of their mean size), and by at most 0.08.", "With two or more ligands on the atom, one search alone can miss a far lower form. ", "Molecules and crystals passed our check of the changes between like cases, against measured or tabulated enthalpies, which include the vibrations that these energies lack. r²SCAN+rVV10's mean errors, with their shares of the enthalpies' mean size, were 0.17 eV (5%) for 19 sublimations of halides, 0.10 eV (9%) for 13 gaseous dimers and adducts, 0.31 eV (33%) for 9 gas reactions that each exchange two to four F for Cl (half of it from InF₃ alone) and 0.33 eV (35%) for 4 reactions that form gaseous acetylacetonates. In the first two groups its values mostly lie above the enthalpies. On r²SCAN+rVV10's structures the four shares were 4, 8, 50 and 52% in HSE06-D3(BJ); 11, 10, 39 and 46% in rev-vdW-DF2; 43, 42, 41 and 53% in RPBE; 4, 5, 35 and 24% in ωB97M-V.", "Energies are electronic ones, extrapolated to no smearing, with no zero-point, thermal or entropy terms and no spin–orbit coupling. They hold for this slab and coverage, and the slab's size wasn't varied for this case.", "These are differences between minima. No barrier was calculated, nor any decomposition of the ligands, and each gas is the one written molecule, though some would condense or form larger ones."], "doubts": ["Some of these results are doubtful; see the notes after them."], "values": [{"quantity": "energy to take up the last ligand", "definition": "[the starting surface] + NH₃ → [the surface with 1 NH₃ on its Fe atom]", "eV": {"r²SCAN+rVV10": -1.09, "HSE06-D3(BJ)": -1.04, "rev-vdW-DF2": -0.95, "RPBE": -0.59}, "agreement": "The 3 methods with dispersion agree on the sign, and span 0.14 eV, or 13% of r²SCAN+rVV10's value. RPBE, without dispersion, has the same sign as r²SCAN+rVV10."}, {"quantity": "energy for the atom to leave with its ligands", "definition": "[the surface with 1 NH₃ on its Fe atom] → [the surface without its Fe atom and 2 Cl] + FeCl₂(NH₃)", "eV": {"r²SCAN+rVV10": 2.19, "HSE06-D3(BJ)": 3.38, "rev-vdW-DF2": 1.29, "RPBE": -0.14}, "agreement": "The 3 methods with dispersion agree on the sign, and span 2.09 eV, or 95% of r²SCAN+rVV10's value. RPBE, without dispersion, has the opposite sign to r²SCAN+rVV10."}, {"quantity": "energy for the atom to leave as its plain halide", "definition": "[the starting surface] → [the surface without its Fe atom and 2 Cl] + FeCl₂", "eV": {"r²SCAN+rVV10": 2.41, "HSE06-D3(BJ)": 3.52, "rev-vdW-DF2": 1.51, "RPBE": 0.19}, "agreement": "The 3 methods with dispersion agree on the sign, and span 2.01 eV, or 83% of r²SCAN+rVV10's value. RPBE, without dispersion, has the same sign as r²SCAN+rVV10."}, {"quantity": "energy of the whole removal from this site", "definition": "[the starting surface] + NH₃ → [the surface without its Fe atom and 2 Cl] + FeCl₂(NH₃)", "eV": {"r²SCAN+rVV10": 1.1, "HSE06-D3(BJ)": 2.34, "rev-vdW-DF2": 0.34, "RPBE": -0.73}, "agreement": "The 3 methods with dispersion agree on the sign, and span 2.00 eV, or 182% of r²SCAN+rVV10's value. RPBE, without dispersion, has the opposite sign to r²SCAN+rVV10."}, {"quantity": "energy of the whole removal from the bulk crystal", "definition": "[one Fe atom's share of the bulk crystal] + NH₃ → FeCl₂(NH₃)", "eV": {"r²SCAN+rVV10": 0.85, "HSE06-D3(BJ)": 1.04, "rev-vdW-DF2": 0.71, "RPBE": -0.24}, "agreement": "The 3 methods with dispersion agree on the sign, and span 0.33 eV, or 39% of r²SCAN+rVV10's value. RPBE, without dispersion, has the opposite sign to r²SCAN+rVV10."}], "notes": ["In RPBE and rev-vdW-DF2 a slab has next to no gap where r²SCAN+rVV10 gives it one, so those values are less sure.", "HSE06-D3(BJ)'s values are less sure, since the program warned of the starting surface, the surface with 1 NH₃ on its Fe atom and the surface without its Fe atom and 2 Cl (dispersion reference change).", "D3's coefficients for Fe switch near these structures, by a step of about 0.16 eV for each such atom, so HSE06-D3(BJ)'s values, and any that build on them, are less sure."], "states": {"about": "All of these are r²SCAN+rVV10's, unless a key names another method. An atom's number is its place in the cell, and a bonded neighbour is any atom within about 1.3 times the sum of the covalent radii. Atoms' moments are Hirshfeld's. A slab's gap and edges are those of the whole thin slab at its k-points, surface states and underside included, so they aren't the material's own. Where a molecule has no bound empty level, its LUMO is a state of its box. The dipole is the whole cell's, and is positive where its positive end is on top. Numbers differ from state to state. Positions are those of the reacting atom, its ligands and their bonded neighbours, or of the atoms around a vacancy, with the vacuum along +z.", "each": [{"state": "the starting surface", "formula": "Fe₂₄Cl₄₈", "bonded_neighbours_Å": {"Fe22": "Cl62 2.31, Cl58 2.39, Cl61 2.39, Cl59 2.41, Cl60 2.60"}, "bonds_that_tie_it_to_the_surface_Å": {"Fe22": [2.31, 2.39, 2.39, 2.41, 2.6]}, "bader_charges_e": {"Fe22": 1.3}, "moments_muB": {"cell": 96.0, "Fe22": 3.62, "sizes on the other Fe": "3.60 to 3.62"}, "gap_eV": {"r²SCAN+rVV10": 0.73, "HSE06-D3(BJ)": 3.29}, "band_edges_from_the_vacuum_eV": {"r²SCAN+rVV10": {"highest_filled": -5.53, "lowest_empty": -4.8}, "HSE06-D3(BJ)": {"highest_filled": -7.01, "lowest_empty": -3.72}}, "dipole_e_Å": 0.0, "positions_Å": "Fe22 0.01 0.09 13.73; Cl58 -0.02 -0.10 11.35; Cl59 2.34 -0.48 13.88; Cl60 -0.56 -2.44 13.88; Cl61 0.69 2.32 14.27; Cl62 -2.22 0.36 14.27"}, {"state": "the surface with 1 NH₃ on its Fe atom", "formula": "Fe₂₄NH₃Cl₄₈", "other_starts_relaxed_by_dft_lie_higher_by_eV": [0.58, 0.58], "bonded_neighbours_Å": {"Fe22": "N73 2.14, Cl62 2.38, Cl61 2.44, Cl58 2.47, Cl59 2.53, Cl60 2.61"}, "bonds_that_tie_it_to_the_surface_Å": {"Fe22": [2.38, 2.44, 2.47, 2.53, 2.61]}, "ligands'_bonds_to_metal_atoms_Å": ["NH₃: N73–Fe22 2.14"], "rise_from_its_starting_place_Å": 0.26, "bader_charges_e": {"Fe22": 1.34, "N73": -1.12, "sum over the ligands": 0.11}, "moments_muB": {"cell": 96.0, "Fe22": 3.64, "sizes on the other Fe": "3.59 to 3.62"}, "gap_eV": {"r²SCAN+rVV10": 0.62, "HSE06-D3(BJ)": 3.08}, "band_edges_from_the_vacuum_eV": {"r²SCAN+rVV10": {"highest_filled": -4.66, "lowest_empty": -4.05}, "HSE06-D3(BJ)": {"highest_filled": -6.07, "lowest_empty": -2.99}}, "dipole_e_Å": 0.62, "positions_Å": "Fe22 0.01 0.03 13.99; Cl58 0.00 -0.11 11.52; Cl59 2.49 -0.47 13.85; Cl60 -0.64 -2.49 13.91; Cl61 0.71 2.35 14.25; Cl62 -2.34 0.39 14.17; N73 0.24 -0.31 16.09; H74 -0.67 -0.39 16.53; H75 0.73 0.47 16.53; H76 0.76 -1.16 16.29"}, {"state": "NH₃", "formula": "NH₃", "bader_charges_e": {"N1": -1.05}}, {"state": "the surface without its Fe atom and 2 Cl", "formula": "Fe₂₃Cl₄₆", "other_starts_relaxed_by_dft_lie_higher_by_eV": [0.99], "bonded_neighbours_Å": {"Cl57": "Fe23 2.36, Fe22 2.37", "Cl58": "Fe21 2.25, Fe22 2.45", "Cl59": "Fe14 2.23, Fe23 2.47", "Fe22": "Cl57 2.37, Cl58 2.45, Cl51 2.47, Cl47 2.47, Cl56 2.51, Cl45 2.57", "Fe23": "Cl57 2.36, Cl54 2.46, Cl51 2.47, Cl59 2.47, Cl43 2.53, Cl49 2.56", "Fe21": "Cl58 2.25, Cl63 2.27, Cl56 2.31, Cl55 2.32", "Fe14": "Cl59 2.23, Cl60 2.28, Cl43 2.31, Cl44 2.35"}, "moments_muB": {"cell": 92.0, "sizes on the other Fe": "3.52 to 3.66"}, "gap_eV": {"r²SCAN+rVV10": 0.65, "HSE06-D3(BJ)": 3.09}, "dipole_e_Å": 0.1, "positions_Å": "Fe14 1.84 9.20 13.54; Fe21 8.32 13.50 13.52; Fe22 7.15 11.31 11.53; Fe23 4.30 9.38 11.49; Cl57 4.81 11.68 11.45; Cl58 7.26 11.57 13.97; Cl59 4.03 9.35 13.95"}, {"state": "FeCl₂(NH₃)", "formula": "FeNH₃Cl₂", "bonded_neighbours_Å": {"Fe1": "N4 2.11, Cl2 2.15, Cl3 2.15"}, "bader_charges_e": {"Fe1": 1.19, "Cl2": -0.65, "Cl3": -0.65, "N4": -1.13}, "moments_muB": {"molecule": 4.0, "Fe1": 3.54, "Cl2": 0.19, "Cl3": 0.18}, "homo_lumo_gap_eV": {"r²SCAN+rVV10": 1.78, "HSE06-D3(BJ)": 4.32}, "positions_Å": "Fe1 8.19 7.37 8.02; Cl2 6.34 7.53 6.93; Cl3 9.64 6.05 8.89; N4 8.83 9.34 8.41; H5 8.07 9.92 8.73; H6 9.20 9.77 7.56; H7 9.57 9.36 9.11"}, {"state": "FeCl₂", "formula": "FeCl₂", "bonded_neighbours_Å": {"Fe1": "Cl2 2.11, Cl3 2.11"}, "bader_charges_e": {"Fe1": 1.21, "Cl3": -0.6}, "moments_muB": {"molecule": 4.0, "Fe1": 3.66, "Cl2": 0.17, "Cl3": 0.17}}]}, "notes_on_the_results": {"doubts": ["In the surface without its Fe atom and 2 Cl two Fe atoms are only 2.65 Å apart, against 3.41 at the start, so they may have bonded.", "Against the bulk crystal the vacancy costs 0.25 eV in r²SCAN+rVV10 but 1.29 in HSE06-D3(BJ), so its form may be peculiar to the former."]}, "run_times": ["r²SCAN+rVV10 relaxation in our DFT code, with the learned potential PET-MAD choosing the steps, 8 runs (69 to 76 atoms): 390 to 2,578 s each on 16 vCPUs (AMD EPYC, Intel Xeon).", "r²SCAN+rVV10 single point in our DFT code, with a search for lower electronic states, 8 runs (69 to 76 atoms): 267 to 1,856 s each on 16 vCPUs (AMD EPYC, Intel Xeon).", "search for low forms with the learned potential PET-MAD and D3(BJ), 5 runs (69 to 76 atoms): 350 to 1,119 s each on 16 vCPUs (AMD EPYC, Intel Xeon).", "search for low forms with the learned potential PET-MAD and D3(BJ) (72 atoms): 801 s on 32 vCPUs (Intel Xeon).", "rev-vdW-DF2 single point in our DFT code, with a search for lower electronic states, 4 runs (69 to 76 atoms): 114 to 410 s each on 16 vCPUs (AMD EPYC, Intel Xeon).", "RPBE single point in our DFT code, with a search for lower electronic states, 4 runs (69 to 76 atoms): 156 to 439 s each on 16 vCPUs (AMD EPYC, Intel Xeon).", "HSE06-D3(BJ) single point in our DFT code, with a search for lower electronic states, 3 runs (69 to 72 atoms): 55 to 69 s each on one H200.", "anneals by molecular dynamics, and relaxations with a learned potential, and not DFT, 3 runs (69 to 76 atoms): 86 to 119 s each on one shared H100.", "HSE06-D3(BJ) single point in our DFT code, with a search for lower electronic states (76 atoms): 74 s on one H100.", "search for a molecule's low forms with the learned potential OrbMol-v2, 3 runs (3 to 7 atoms): 17 to 28 s each on 8 vCPUs (AMD EPYC).", "r²SCAN+rVV10 relaxation of a molecule in our DFT code, with the learned potential OrbMol-v2 choosing the steps, 3 runs (3 to 7 atoms): 15 to 256 s each on 16 vCPUs (AMD EPYC, Intel Xeon).", "r²SCAN+rVV10 single point of a molecule in our DFT code, with a search for lower electronic states, 3 runs (3 to 7 atoms): 36 to 181 s each on 8 vCPUs (AMD EPYC, Intel Xeon).", "rev-vdW-DF2 single point of a molecule in our DFT code, with a search for lower electronic states, 3 runs (3 to 7 atoms): 23 to 203 s each on 8 vCPUs (AMD EPYC, Intel Xeon).", "RPBE single point of a molecule in our DFT code, with a search for lower electronic states, 3 runs (3 to 7 atoms): 12 to 127 s each on 8 vCPUs (AMD EPYC, Intel Xeon).", "HSE06-D3(BJ) single point of a molecule in our DFT code, with a search for lower electronic states (4 atoms): 23 s on 8 vCPUs (AMD EPYC).", "ωB97M-V single point of a molecule in our DFT code, with a search for lower electronic states (4 atoms): 68 s on 8 vCPUs (AMD EPYC).", "HSE06-D3(BJ) single point of a molecule in our DFT code, with a search for lower electronic states (7 atoms): 15 s on one H100.", "ωB97M-V single point of a molecule in our DFT code, with a search for lower electronic states, 2 runs (3 to 7 atoms): 23 to 29 s each on one H100.", "HSE06-D3(BJ) single point of a molecule in our DFT code, with a search for lower electronic states (3 atoms): 13 s on one H200.", "r²SCAN+rVV10 single point of the bulk crystal in our DFT code, with a search for lower electronic states (3 atoms): 26 s on 16 vCPUs (AMD EPYC).", "rev-vdW-DF2 single point of the bulk crystal in our DFT code, with a search for lower electronic states (3 atoms): 12 s on 16 vCPUs (AMD EPYC).", "RPBE single point of the bulk crystal in our DFT code, with a search for lower electronic states (3 atoms): 18 s on 16 vCPUs (AMD EPYC).", "HSE06-D3(BJ) single point of the bulk crystal in our DFT code, with a search for lower electronic states (3 atoms): 410 s on 16 vCPUs (AMD EPYC)."]}